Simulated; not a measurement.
{"formula": "YAl4", "space_group": "Imma", "property": "optical response and colour of a metal", "method": {"name": "r²SCAN", "program": "dft", "known_error": "In our tests on 21 metals, its reflectance near 633 nm missed the measured one by 4 percentage points in the median, but by 19 to 28 in copper, TiN and AuAl₂, and in an earlier test by 38 in VN."}, "notes": ["The spectrum is that of independent particles, without local fields or spin–orbit coupling. The free electrons' damping isn't calculated, but taken as 0.1 eV. The transitions between bands are smeared by 0.1 eV, and their lifetimes, which would smooth peaks and dips, are left out.", "A reflectance is a flat surface's at normal incidence, and the colour is that of its mirror reflection in daylight. They and ε are means over polarisations. The film is free-standing and has that mean ε, and the sunlight is AM1.5G. The sphere is far smaller than the wavelength, and a value for a range is a mean over photon energy.", "The lowest plasmon is taken as the first energy at which ε₁ rises through zero with an ε₂ under 2, or under 5 if that zero is sharp. The strongest peak of energy loss can lie far higher. Over 8 eV ε₁ often grazes zero, so the plasmon can be many eV wide, and another zero could have counted. Its energy hasn't been tested against measurement."], "values": {"unscreened_plasma_energy_of_free_electrons_eV": 4.14, "least_unscreened_plasma_energy_over_polarisations_eV": 3.32, "polarisation_of_plasmon_and_onset": "along a", "lowest_plasmon_eV": 14.81, "interband_onset_eV": null, "reflectance_percent": {"450 nm": 68, "550 nm": 66, "633 nm": 67, "650 nm": 67}, "permittivity_at_633_nm": {"ε1": -8.4, "ε2": 39}, "interband_ε2": {"0.5 eV": 83, "0.75 eV": 61, "1 eV": 51, "1.25 eV": 45, "1.5 eV": 43, "2 eV": 37, "3 eV": 20, "5 eV": 6.3}, "plasmonic_quality_−ε1/ε2_at_633_nm": 0.22, "colour_CIELAB": {"L*": 85, "a*": 1, "b*": -1, "C*": 1}, "sunlight_absorbed_by_an_opaque_piece_percent": 32, "daylight_through_a_10_nm_film_percent": 12, "width_of_hyperbolic_range_eV": 0.0, "absorption_of_a_small_sphere_in_water_um2_per_um3": {"400 to 700 nm": 8.9, "700 to 1350 nm": 3.1}, "mean_interband_ε2_from_800_to_2500_nm": 54}, "structure": {"cell": {"a": 4.415, "b": 6.25, "c": 13.659}, "sites": [["Y", "4e", 0, 0.25, 0.3875], ["Al", "4a", 0, 0, 0], ["Al", "4e", 0, 0.25, 0.6135], ["Al", "8h", 0, 0.0368, 0.8018]], "relaxed_in": "r²SCAN", "starting_structure": "a calculated one from the Alexandria database"}, "ground_state": {"method": "r²SCAN", "program": "dft", "energy_above_hull_meV_per_atom": 17, "magnetic_order": "none"}, "notes_on_the_results": {"notes": ["The free electrons' plasma energy is 4.14 eV (5.3 along a, 3.3 along b and 3.5 along c). The plasmon is given for light polarised along a, where the crystal conducts best. With the transitions between bands, the lowest plasmon lies at 14.81 eV, where that polarisation's ε₁ rises through zero and ε₂, with the free electrons' part, is 0.10.", "For light polarised along a, the ε₂ of the transitions between bands is already over 1 at 0.3 eV, the lowest energy that is looked at, so no onset is given. A clear window, in which it stays under 1 just above the plasmon, is looked for only where the plasmon lies under 5 eV.", "At 633 nm, depending on the polarisation, it reflects 68% along a, 69% along b and 66% along c, a contrast of 3 points.", "The absorption of a small sphere of it in water has no strong, clear peak between 0.5 and 5 eV, but rises to 60 μm² per μm³ by 5 eV. The sphere's plasmon needs ε₁ near −3.5 and a small ε₂.", "From 0.49 eV to 1.84 eV, ε₁ is negative for one polarisation and positive for another. But to count as hyperbolic it has to be larger in size than ε₂ in both, and no such range is 0.05 eV wide. Within that stretch it comes nearest at 1.30 eV, where ε is −11 + 39i along a, 11 + 41i along b and −0.23 + 51i along c."]}, "run_times": {"this_property": ["r²SCAN single point with independent-particle optics (10 atoms, 320 k-points, 160-point k-mesh for the optics, 89 bands, k·p interpolation between the k-points): 77 s on 4 vCPUs (AMD EPYC)."]}}